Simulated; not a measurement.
{"step": "SiCl* → Cl* + Si*", "face": "δ-Ni₂Si(100)", "about": "Part of a network of reactions for the thermal atomic layer deposition of Ni2Si on itself. The slab was cut from the crystal at rev-vdW-DF2's lattice (a = 5.016, b = 3.715, c = 7.040 Å), and is 6.9 Å thick, with its lowest 44% of atoms held and Ni outermost. In rev-vdW-DF2 it had the lowest surface energy, by only 1 to 3%, of 57 endings of 9 low-index faces that aren't polar, each in its smallest cell, at chemical potentials midway between those of the film's equilibria with its two neighbouring solids. In rev-vdW-DF2's tests of this slab with Cl, CO and an adatom, a finer k-mesh than the energies' moved an energy of adsorption by up to 0.007 eV (0.5%), a wider cell (where the site was the same) by 0.009 eV (0.7%), and more held layers by 0.07 eV (5.0%), where the percentages are of those energies' mean size. The film is taken to be this form of the crystal, though it may grow in another, or be amorphous.", "method": "Plane-wave PAW DFT in our DFT code. rev-vdW-DF2 made the structures and vibrations, from starts that learned potentials proposed, and r²SCAN+rVV10, optB88-vdW and RPBE are single points on those structures. optB88-vdW is close kin to rev-vdW-DF2, so their agreement shows little, and RPBE has no dispersion, so it binds large fragments too weakly. A star marks what is adsorbed. Each fragment is alone in its cell on a clean face, where a film that grows is crowded and rough. Energies are electronic, with no zero-point energy unless they say so. The slab is Ni48Si24, with its lowest 32 atoms held, in a cell of 1.05 nm² by 22.5 Å, with a dipole correction. Its k-mesh is 2×2 shifted for structures and 3×3 for energies, which are extrapolated from a Gaussian smearing of 0.2 eV. Each energy had a search for lower electronic states. rev-vdW-DF2's also tested for a magnet, and the other methods have spin only where it found one. Wavenumbers are with the slab held still, so by the reduced mass the stretch of a bond to one of its atoms is too low, by up to about half where that atom is much the lighter. Reactants and products are each at their lowest found, and apart, from runs that aren't among those timed here. Atoms count as bonded within 1.22 times the sum of their covalent radii plus 0.1 Å, and hollows of different stacking aren't told apart.", "search": "The learned potential PET-MAD began 18 scans and 40 guesses with the bonds half made, and refined the lowest, which it also tried at 24 other places. Another learned potential climbed from 32 copies of the lowest tops. DFT tried 4 of the lowest paths, and a lower one may exist. Moves between sites and conformers are taken to be faster than the step. One calculator jumped between all these structures, which is the likely cause of any warning on its trajectory's energy.", "known_errors": ["Against 15 barriers of small molecules on Ru, Rh, Ir and NiAl, derived from measurements (three are those of functionals that match molecular beams, one of them RPBE), the mean absolute error was 0.41 eV (46% of the mean size) in rev-vdW-DF2, 0.50 (55%) in r²SCAN+rVV10, 0.35 (39%) in optB88-vdW and 0.16 (18%) in RPBE. On average rev-vdW-DF2 put the 7 from the gas 0.56 eV (77%) too low, the 5 splittings on the surface 0.29 eV (31%) too low and the 3 recombinations 0.28 eV (22%) too high. In rev-vdW-DF2, 29 differences between them of over 0.2 eV (0.87 on average) were 58% off, and 86% had the right sign. So rev-vdW-DF2 missed our pass mark (0.2 eV and 25%, with differences under 50% off and 85% right in sign). RPBE met it. Trends between faces are barely tested. No measured case had a halogen, a precursor or a large ligand, or was on Mo or a silicide.", "A random 162 steps were searched again on PET-MAD alone, about three times as hard and from another seed. In rev-vdW-DF2 its top was over 0.1 eV lower (about 14% of a typical barrier) in 24, and that much higher in 11. Only 10 of the lower ones were converged saddles that lead to the products, and those were at most 0.5 eV lower.", "As a test of the program alone, VASP made r²SCAN+rVV10 single points on the same structures for 1099 steps of smaller fragments without spin. Its barriers differed from our DFT code's by a mean 0.004 eV (0.6% of their mean size), and by at most 0.03."], "outcome": "The top is a saddle that was converged on DFT's forces, with a negative curvature along its mode. DFT relaxations from its two sides gave the structures before and after it. Those could stop at 0.05 eV/Å, so either may be a shelf and no true minimum. The saddle's mode hardly changes the reacting Si–Cl distance, so it's mainly another motion, such as a turn, a slide or an approach to the slab.", "top_above_the_reactants_eV": {"rev-vdW-DF2": 0.32, "r²SCAN+rVV10": 0.32, "optB88-vdW": 0.35, "RPBE": 0.52, "range": "0.20 eV, 53% of their mean size (0.03 eV without RPBE)"}, "reaction_energy_eV": {"rev-vdW-DF2": -0.21, "r²SCAN+rVV10": -0.26, "optB88-vdW": -0.17, "RPBE": 0.03, "range": "0.29 eV, 173% of their mean size (0.09 eV without RPBE)", "signs": "too near zero to tell"}, "rates": {"about": "By transition-state theory, at kT/h over the highest in free energy of the top and the two sides, with no tunnelling, diffusion or count of equivalent paths. Where two fragments meet, a constant is per site, and is to be multiplied by both coverages. The adsorbate's atoms vibrate harmonically on a rigid slab, with imaginary modes and those under 50 cm⁻¹ raised to that, which understates the entropy of what is loosely bound.", "°C": [200, 300, 400], "forward": {"rev-vdW-DF2_zero_point_change_to_the_top_eV": -0.01, "rev-vdW-DF2_prefactor_over_the_top_at_300_°C_per_s": "1.6e+12", "log10_rate_constant_per_s": {"rev-vdW-DF2": [8.9, 9.5, 9.9], "r²SCAN+rVV10": [9.0, 9.6, 10.0], "optB88-vdW": [8.6, 9.2, 9.7], "RPBE": [6.8, 7.8, 8.4], "range": [2.2, 1.8, 1.6], "range_without_RPBE": [0.4, 0.4, 0.3]}}, "backward": {"rev-vdW-DF2_zero_point_change_to_the_top_eV": -0.01, "rev-vdW-DF2_prefactor_over_the_top_at_300_°C_per_s": "5.6e+12", "log10_rate_constant_per_s": {"rev-vdW-DF2": [7.1, 8.1, 8.8], "r²SCAN+rVV10": [6.7, 7.8, 8.5], "optB88-vdW": [7.2, 8.2, 8.9], "RPBE": [7.6, 8.5, 9.2], "range": [0.9, 0.7, 0.7], "range_without_RPBE": [0.5, 0.4, 0.4]}}}, "in_rev-vdW-DF2": {"apart": {"SiCl*": "Si to 4 Ni and 1 Si", "Cl*": "Cl to 2 Ni", "Si*": "Si to 4 Ni and 1 Si"}, "along_the_path": {"before": {"eV_against_the_top_on_the_structures_mesh": -0.03, "parting_Si1–Cl2_Å": 2.27, "bonded": "Si to 4 Ni and 1 Si; Cl to 1 Ni"}, "top": {"eV_against_the_top_on_the_structures_mesh": 0.0, "parting_Si1–Cl2_Å": 2.28, "bonded": "Si to 4 Ni and 1 Si; Cl to 1 Ni"}, "after": {"eV_against_the_top_on_the_structures_mesh": -0.4, "parting_Si1–Cl2_Å": 3.93, "bonded": "Si to 3 Ni and 3 Si; Cl to 2 Ni"}}, "at_the_top": {"bonds_to_the_slab_Å": {"Si1–Ni(s)": [2.35, 2.38, 2.58, 2.63], "Si1–Si(s)": [2.41], "Cl2–Ni(s)": [2.31]}, "own_bonds_Å": {"Si1–Cl2": 2.28}, "bader_charge_e": -0.04, "bader_charges_e": {"Si1": 0.56, "Cl2": -0.61}, "work_function_eV": {"clean": 4.95, "with_it": 5.09}, "d_band_centre_of_the_bonded_atoms_when_clean_eV": -1.48, "largest_move_of_a_slab_atom_Å": 0.7, "wavenumbers_cm-1": "20i 68 126 188 258 332", "structure_Å": "Si1 0.00 0.00 1.01; Cl2 -1.82 -0.53 2.28; Si(s) -0.32 -0.45 -1.33; Ni(s) -0.70 1.68 -0.48; Ni(s) 1.81 -0.70 -0.37; Ni(s) 0.06 -2.42 0.00; Ni(s) -2.39 -0.17 0.07"}}, "notes_on_the_results": {"doubts": ["Si* moves an atom of the slab by 0.76 Å, so it doesn't simply lie on the face as that was cut."]}, "run_times": ["a search for a fragment's poses with the learned potential PET-MAD (74 atoms): 300 s on 16 vCPUs (AMD EPYC).", "a search for a step's saddles with the learned potential PET-MAD (74 atoms): 723 s on 16 vCPUs (AMD EPYC).", "rev-vdW-DF2 search for a saddle and its ends in our DFT code, with the learned potential PET-MAD choosing the steps, 2 runs (74 atoms): 409 to 1,570 s each on 16 vCPUs (AMD EPYC).", "rev-vdW-DF2 relaxation of a slab in our DFT code (72 atoms): 23 s on 16 vCPUs (AMD EPYC).", "rev-vdW-DF2 single point on a slab in our DFT code, with a search for lower electronic states, 3 runs (72 to 74 atoms): 21 to 200 s each on 16 vCPUs (AMD EPYC).", "r²SCAN+rVV10 single point on a slab in our DFT code, with a search for lower electronic states, 2 runs (72 to 74 atoms): 89 to 175 s each on 16 vCPUs (AMD EPYC).", "optB88-vdW single point on a slab in our DFT code, with a search for lower electronic states, 2 runs (72 to 74 atoms): 32 to 50 s each on 16 vCPUs (AMD EPYC).", "RPBE single point on a slab in our DFT code, with a search for lower electronic states, 2 runs (72 to 74 atoms): 26 to 52 s each on 16 vCPUs (AMD EPYC).", "searches for saddles and their ends with a learned potential, and not DFT (74 atoms): 26 s on one shared H100.", "rev-vdW-DF2 force constants of an adsorbate by finite differences in our DFT code (74 atoms): 221 s on 16 vCPUs (AMD EPYC)."]}